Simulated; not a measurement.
{"formula": "Rh4IrZn5", "space_group": "P4/mmm", "property": "optical response and colour of a metal", "method": {"name": "r²SCAN", "program": "dft", "known_error": "In our tests on 21 metals, its reflectance near 633 nm missed the measured one by 4 percentage points in the median, but by 19 to 28 in copper, TiN and AuAl₂, and in an earlier test by 38 in VN."}, "notes": ["The spectrum is that of independent particles, without local fields or spin–orbit coupling. The free electrons' damping isn't calculated, but taken as 0.1 eV. The transitions between bands are smeared by 0.1 eV, and their lifetimes, which would smooth peaks and dips, are left out.", "A reflectance is a flat surface's at normal incidence, and the colour is that of its mirror reflection in daylight. They and ε are means over polarisations. The film is free-standing and has that mean ε, and the sunlight is AM1.5G. The sphere is far smaller than the wavelength, and a value for a range is a mean over photon energy. The dip is the lowest clear local minimum from 390 to 750 nm, and its place is only rough.", "The lowest plasmon is taken as the first energy at which ε₁ rises through zero with an ε₂ under 2, or under 5 if that zero is sharp. The strongest peak of energy loss can lie far higher. Over 8 eV ε₁ often grazes zero, so the plasmon can be many eV wide, and another zero could have counted. Its energy hasn't been tested against measurement."], "structure": {"cell": {"a": 2.987, "c": 14.959}, "sites": [["Rh", "2g", 0, 0, 0.2009], ["Rh", "2g", 0, 0, 0.4001], ["Ir", "1a", 0, 0, 0], ["Zn", "1d", 0.5, 0.5, 0.5], ["Zn", "2h", 0.5, 0.5, 0.1014], ["Zn", "2h", 0.5, 0.5, 0.3006]], "relaxed_in": "r²SCAN", "starting_structure": "a calculated one from the Alexandria database"}, "values": {"unscreened_plasma_energy_of_free_electrons_eV": 7.12, "least_unscreened_plasma_energy_over_polarisations_eV": 6.67, "polarisation_of_plasmon_and_onset": "none, as they are those of the mean ε", "lowest_plasmon_eV": 19.39, "interband_onset_eV": null, "reflectance_percent": {"450 nm": 49, "550 nm": 44, "633 nm": 44, "650 nm": 47}, "permittivity_at_633_nm": {"ε1": -1.4, "ε2": 8.9}, "dip_in_reflectance": {"wavelength_nm": 600, "reflectance_percent": 41}, "interband_ε2": {"0.5 eV": 29, "0.75 eV": 16, "1 eV": 11, "1.25 eV": 8.0, "1.5 eV": 6.7, "2 eV": 8.6, "3 eV": 12, "5 eV": 4.5}, "plasmonic_quality_−ε1/ε2_at_633_nm": 0.15, "colour_CIELAB": {"L*": 73, "a*": -1, "b*": -5, "C*": 5}, "sunlight_absorbed_by_an_opaque_piece_percent": 34, "daylight_through_a_10_nm_film_percent": 35, "width_of_hyperbolic_range_eV": 0.0, "absorption_of_a_small_sphere_in_water_um2_per_um3": {"400 to 700 nm": 21, "700 to 1350 nm": 6.4}, "mean_interband_ε2_from_800_to_2500_nm": 13}, "ground_state": {"method": "r²SCAN", "program": "dft", "energy_above_hull_meV_per_atom": 18, "magnetic_order": "none"}, "notes_on_the_results": {"notes": ["The free electrons' plasma energy is 7.12 eV (7.3 across c and 6.7 along c). The mean ε₁ first rises through zero at 2.03 eV, but with an ε₂ of 9.6 that is too damped to count as a plasmon. The lowest zero that is sharp, or has little loss, is the plasmon at 19.39 eV.", "Up to 8 eV, the mean ε₂ of the transitions between bands has local peaks of 14 at 2.5 eV and 7.8 at 5.9 eV. It is already over 1 at 0.3 eV, the lowest energy that is looked at, so no onset is given. A clear window, in which it stays under 1 just above the plasmon, is looked for only where the plasmon lies under 5 eV.", "Between 0.5 and 5 eV, a small sphere of it in water absorbs with its most prominent peak at 4.44 eV, where its cross-section for each volume is 72 μm² per μm³ and ε is −0.99 + 5.4i. The sphere's plasmon needs ε₁ near −3.5 and a small ε₂.", "From 5.96 eV to 6.31 eV, ε₁ is negative for one polarisation and positive for another. But to count as hyperbolic it has to be larger in size than ε₂ in both, and no such range is 0.05 eV wide. Within that stretch it comes nearest at 6.16 eV, where ε is 0.45 + 6.2i across c and −0.83 + 6.0i along c."]}, "run_times": {"this_property": ["r²SCAN single point with independent-particle optics (10 atoms, 400 k-points, 143 bands, k·p interpolation between the k-points): 2.6 min on 4 vCPUs (AMD EPYC)."]}}